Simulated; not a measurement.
{"material": "amorphous SiO₂/largely crystalline HfO₂ with an oxide layer of 50% Bi and 50% Ca", "family": "dipole layers between amorphous silica and largely crystalline hafnia", "design": {"dopant": "Ca", "codopant": "Bi", "share": 50}, "added_cations_1e14_per_cm2": {"Bi": 3.63, "Ca": 3.63}, "method": "Learned potentials made this structure. NEP89 quenched the two films, and PET-MAD relaxed them, and then, with every mass set to 25 u, melted the middle of the stack at 5000 K, held it at 3200 K for 4.5 ps, cooled it to 1400 K in 9 ps and then to 100 K, and relaxed it. r²SCAN at 500 eV (PAW, Γ point, dipole correction) then relaxed it for up to 12 steps, towards 0.12 eV/Å. Atoms tagged 0 stayed where the potentials put them, and those tagged 2 moved as one body. The undoped stacks' and crystalline oxides' values were calculated beforehand in the DFT code, with the same PAW files. A threshold shift is the vacuum step of a blank, which is the same stack with a layer of HfO₂, less this stack's.", "check_against_measurements": "This method missed its check: for six elements, differences between mean shifts were 0.32 V off, where 0.25 was allowed and predicting no change gives 0.44. That supports a large change's direction, and not its size. The other quantities are unchecked. No measured shift was compared for Bi. No measured shift was compared for Ca.", "limits": "There is no silicon channel, gate metal or fixed charge, and the layer was put at the interface by hand. The potentials have no explicit long-range electrostatics. PET-MAD's energies favour large dipoles more than r²SCAN's do, so it probably exaggerates differences between layers. The slab's free faces can set its gap. The melt's height is fixed by an assumed volume for each oxide, which the added thickness mostly repeats.", "note": "This is one small glass. Its step scatters from glass to glass by 0.6 to 1.2 V, depending on the layer, so only the mean of many is a prediction. A state's shares are as the DFT code divides it among the atoms, and another division would give other shares.", "zero_of_the_shifts": "The blank only adds HfO₂ to HfO₂, which should shift nothing, yet its vacuum step lies 0.26 ± 0.05 V from that of the stack with no layer, for an unknown cause. So the zero of these shifts is unsure by about that much, and those from the blank were mostly more negative than the measured ones.", "threshold_shift_of_all_cells_V": {"mean": -0.897, "standard_error": 0.081, "cells": 127, "mean_from_the_stack_with_no_layer": -0.626}, "r2SCAN": {"vacuum_step_hafnia_less_silica_eV": 1.407, "slab_gap_eV": 3.269, "highest_filled_state_shares": {"Si": 0.0, "O": 0.95, "Hf": 0.04, "Bi": 0.0, "Ca": 0.01}, "lowest_empty_state_shares": {"Si": 0.03, "O": 0.47, "Hf": 0.02, "Bi": 0.43, "Ca": 0.05}, "threshold_shift_V": -1.803, "largest_force_left_eV_per_angstrom": 0.638, "dopants": {"Bi": {"effective_coordination_number": 3.68, "oxygen_bond_angstrom": 2.196, "share_of_its_oxygens_on_Si": 0.58, "share_of_its_oxygens_on_Hf": 0.42}, "Ca": {"effective_coordination_number": 4.83, "oxygen_bond_angstrom": 2.381, "share_of_its_oxygens_on_Si": 0.58, "share_of_its_oxygens_on_Hf": 0.47}}, "Si_O_Si_bridges": 40, "oxygens_on_one_Si": 16, "O_O_bonds": 0}, "structure_from_the_learned_potentials": {"cell_angstrom": [10.5, 10.5, 30.0], "elements": "Si O O Si Si Si Si O O Si Si O Si O O O O O O Si O O Si O O O O Si O Si O Si O O O O O O Si O O O Si O Si O Si Si O Si O Si Si O O Si O O O O O O O Si O Si O O O O O O O O O O Hf O O O O O O Hf Hf O Hf Hf Hf Hf O Hf O O Hf Hf Hf O O O O O O Hf Hf O O O O O O O Hf O O Hf O O O O O Hf O Hf O O O O O O O Hf O Hf O Hf Hf O O O Hf O Hf Hf O O O O Bi O Ca O O O Bi O O Bi Ca Ca Ca Bi", "tags": "111001111100101010001101100110101000101010111000011100101001101101110101111211211211111112111211211121221121112122111221211122121221121121112211111111111111111111", "positions_angstrom": [[3.414, 6.896, 13.785], [4.424, 4.631, 10.569], [1.95, 6.831, 12.924], [3.596, 3.694, 6.573], [5.059, 10.08, 8.393], [7.91, 4.653, 11.872], [8.557, 2.704, 13.713], [1.712, 7.907, 16.057], [7.976, 6.318, 18.961], [2.062, 7.386, 11.378], [6.963, 6.134, 8.161], [6.933, 4.547, 8.451], [10.055, 9.24, 10.727], [4.485, 0.013, 5.183], [1.794, 2.577, 14.949], [4.47, 0.942, 7.697], [3.405, 8.262, 11.322], [0.477, 1.61, 7.84], [4.698, 9.013, 7.245], [1.615, 8.083, 7.032], [0.731, 4.179, 11.507], [10.261, 5.751, 9.299], [4.222, 6.594, 6.526], [8.734, 4.278, 13.232], [8.117, 3.555, 10.671], [10.227, 4.294, 7.182], [6.672, 10.283, 8.56], [8.404, 8.96, 13.192], [2.26, 0.108, 11.552], [5.058, 1.201, 6.18], [9.224, 8.192, 14.313], [3.952, 9.093, 5.782], [10.249, 0.065, 9.754], [4.401, 7.62, 5.245], [2.312, 8.982, 5.823], [0.42, 6.954, 6.96], [9.927, 1.92, 13.312], [8.428, 6.353, 7.458], [4.266, 3.269, 9.665], [5.656, 6.439, 7.268], [0.816, 8.313, 10.97], [4.059, 3.789, 8.121], [3.639, 9.863, 11.228], [3.248, 2.258, 10.316], [7.203, 3.251, 9.353], [4.502, 2.638, 5.729], [7.608, 0.792, 7.661], [0.862, 3.185, 7.657], [8.03, 2.126, 8.532], [7.879, 7.373, 10.72], [9.432, 9.753, 12.128], [0.946, 4.984, 10.143], [9.959, 5.845, 7.699], [2.048, 3.235, 6.557], [8.943, 8.34, 9.97], [10.395, 0.1, 8.094], [6.82, 6.984, 9.559], [1.39, 3.783, 9.084], [3.802, 5.15, 5.925], [4.401, 9.92, 9.808], [4.438, 6.228, 12.725], [8.996, 0.065, 7.232], [7.126, 2.191, 13.124], [4.754, 4.754, 12.153], [0.916, 9.347, 7.833], [6.376, 8.624, 17.893], [5.797, 2.58, 9.786], [7.413, 8.183, 12.069], [6.688, 1.162, 6.345], [2.071, 6.138, 10.36], [2.917, 7.122, 7.441], [7.883, 8.924, 18.424], [0.477, 1.981, 17.275], [9.045, 10.332, 20.195], [9.654, 7.251, 16.94], [6.772, 0.27, 24.817], [7.806, 3.157, 19.027], [9.238, 0.12, 16.25], [8.702, 6.046, 23.177], [3.094, 8.23, 18.666], [5.62, 7.301, 18.531], [9.966, 4.006, 22.436], [7.757, 1.199, 18.185], [6.365, 5.689, 19.857], [9.542, 7.508, 18.964], [5.555, 9.822, 18.739], [2.86, 1.921, 16.673], [4.527, 8.378, 20.073], [0.278, 2.368, 21.488], [5.3, 5.847, 23.687], [1.183, 0.675, 20.566], [5.59, 2.374, 21.95], [0.08, 5.748, 19.552], [3.613, 9.438, 23.645], [7.04, 10.422, 20.027], [10.378, 5.958, 21.79], [7.639, 7.625, 22.471], [3.9, 2.369, 20.717], [4.79, 2.047, 17.208], [3.976, 0.773, 15.128], [6.684, 4.848, 24.661], [1.413, 3.634, 20.275], [0.404, 7.547, 22.941], [5.532, 9.889, 23.627], [1.926, 9.734, 19.306], [6.476, 8.595, 20.893], [7.446, 2.713, 22.727], [6.234, 6.164, 21.866], [6.182, 4.184, 18.327], [3.75, 7.356, 21.503], [2.024, 2.51, 22.562], [4.285, 4.88, 19.971], [2.776, 0.581, 22.39], [6.098, 7.917, 23.797], [3.883, 3.691, 13.02], [10.408, 8.837, 15.95], [0.715, 8.399, 20.229], [6.418, 0.302, 22.01], [4.658, 4.133, 22.664], [0.804, 4.97, 16.647], [3.546, 6.578, 24.189], [2.985, 4.185, 21.471], [2.718, 3.469, 17.972], [9.662, 0.659, 18.336], [8.581, 9.304, 23.088], [9.925, 0.838, 22.532], [8.59, 2.666, 15.326], [8.937, 2.434, 24.766], [9.088, 7.548, 21.049], [1.873, 5.672, 22.155], [4.493, 1.324, 23.214], [10.499, 1.474, 15.288], [0.203, 9.443, 18.01], [8.214, 0.962, 23.648], [1.044, 10.344, 15.024], [10.234, 9.353, 21.806], [8.338, 4.089, 23.862], [7.49, 4.215, 20.623], [3.528, 10.025, 20.731], [6.248, 1.925, 19.998], [2.496, 7.705, 22.945], [1.491, 9.636, 22.693], [4.568, 3.09, 18.908], [0.483, 3.927, 18.478], [4.743, 0.077, 12.272], [2.594, 0.305, 17.7], [8.527, 6.039, 11.348], [9.739, 2.428, 19.625], [6.806, 0.546, 11.878], [7.399, 10.123, 13.72], [6.868, 0.758, 16.032], [9.077, 4.025, 17.779], [3.868, 8.36, 14.169], [6.37, 4.715, 12.264], [3.734, 9.275, 16.091], [6.102, 8.993, 16.349], [3.128, 5.8, 14.957], [2.489, 6.191, 17.001], [9.078, 5.313, 16.093], [1.637, 4.5, 13.653], [1.125, 1.944, 10.723], [3.177, 1.525, 13.304]]}, "structure_after_r2SCAN": {"cell_angstrom": [10.5, 10.5, 30.0], "elements": "Si O O Si Si Si Si O O Si Si O Si O O O O O O Si O O Si O O O O Si O Si O Si O O O O O O Si O O O Si O Si O Si Si O Si O Si Si O O Si O O O O O O O Si O Si O O O O O O O O O O Hf O O O O O O Hf Hf O Hf Hf Hf Hf O Hf O O Hf Hf Hf O O O O O O Hf Hf O O O O O O O Hf O O Hf O O O O O Hf O Hf O O O O O O O Hf O Hf O Hf Hf O O O Hf O Hf Hf O O O O Bi O Ca O O O Bi O O Bi Ca Ca Ca Bi", "tags": "111001111100101010001101100110101000101010111000011100101001101101110101111211211211111112111211211121221121112122111221211122121221121121112211111111111111111111", "positions_angstrom": [[3.202, 6.631, 13.801], [4.387, 4.511, 10.607], [1.793, 6.798, 12.897], [3.596, 3.694, 6.573], [5.059, 10.08, 8.393], [7.945, 4.724, 11.818], [8.472, 2.608, 13.49], [1.526, 7.842, 15.969], [7.714, 6.354, 18.685], [1.989, 7.376, 11.375], [6.963, 6.134, 8.161], [6.933, 4.547, 8.451], [10.01, 9.252, 10.712], [4.485, 0.013, 5.183], [1.552, 2.629, 14.877], [4.47, 0.942, 7.697], [3.321, 8.272, 11.363], [0.477, 1.61, 7.84], [4.698, 9.013, 7.245], [1.615, 8.083, 7.032], [0.694, 4.232, 11.512], [10.261, 5.754, 9.288], [4.222, 6.594, 6.526], [8.721, 4.235, 13.167], [8.16, 3.676, 10.585], [10.227, 4.294, 7.182], [6.672, 10.283, 8.56], [8.257, 9.02, 13.117], [2.086, 0.084, 11.394], [5.058, 1.201, 6.18], [9.035, 8.24, 14.243], [3.952, 9.093, 5.782], [10.214, 0.073, 9.736], [4.401, 7.62, 5.245], [2.312, 8.982, 5.823], [0.42, 6.954, 6.96], [9.91, 1.922, 13.17], [8.428, 6.353, 7.458], [4.255, 3.205, 9.648], [5.656, 6.439, 7.268], [0.73, 8.269, 10.933], [4.059, 3.789, 8.121], [3.49, 9.882, 11.184], [3.222, 2.176, 10.243], [7.207, 3.261, 9.346], [4.502, 2.638, 5.729], [7.608, 0.792, 7.661], [0.862, 3.185, 7.657], [8.03, 2.126, 8.532], [7.858, 7.402, 10.698], [9.334, 9.778, 12.081], [0.946, 4.998, 10.137], [9.959, 5.845, 7.699], [2.048, 3.235, 6.557], [8.89, 8.378, 9.925], [10.395, 0.1, 8.094], [6.806, 6.959, 9.558], [1.39, 3.783, 9.084], [3.802, 5.15, 5.925], [4.384, 9.876, 9.803], [4.216, 5.922, 12.778], [8.996, 0.065, 7.232], [7.167, 2.218, 12.642], [4.825, 4.587, 12.167], [0.916, 9.347, 7.833], [6.104, 8.662, 17.785], [5.809, 2.55, 9.76], [7.288, 8.229, 11.988], [6.688, 1.162, 6.345], [2.073, 6.152, 10.324], [2.917, 7.122, 7.441], [7.617, 8.947, 18.31], [0.216, 1.967, 17.168], [8.793, 10.305, 20.073], [9.391, 7.272, 16.852], [6.493, 0.274, 24.697], [7.572, 3.119, 18.945], [9.041, 0.049, 16.166], [8.423, 6.051, 23.057], [2.861, 8.259, 18.54], [5.367, 7.316, 18.399], [9.687, 4.011, 22.316], [7.511, 1.168, 18.072], [6.151, 5.703, 19.743], [9.339, 7.566, 18.872], [5.294, 9.852, 18.636], [2.634, 1.941, 16.559], [4.27, 8.37, 19.978], [0.003, 2.377, 21.368], [5.021, 5.851, 23.566], [0.95, 0.705, 20.449], [5.294, 2.387, 21.862], [-0.216, 5.769, 19.402], [3.334, 9.442, 23.525], [6.789, 10.429, 19.921], [10.091, 5.955, 21.686], [7.36, 7.629, 22.351], [3.642, 2.375, 20.583], [4.563, 2.073, 17.108], [3.721, 0.854, 14.968], [6.405, 4.852, 24.541], [1.134, 3.653, 20.14], [0.125, 7.552, 22.821], [5.253, 9.893, 23.506], [1.687, 9.747, 19.204], [6.224, 8.589, 20.76], [7.167, 2.717, 22.607], [5.972, 6.168, 21.735], [5.998, 4.227, 18.178], [3.488, 7.338, 21.387], [1.745, 2.514, 22.442], [4.091, 4.882, 19.862], [2.497, 0.586, 22.269], [5.819, 7.922, 23.677], [4.469, 3.299, 13.022], [10.214, 8.79, 15.886], [0.468, 8.41, 20.141], [6.139, 0.306, 21.89], [4.379, 4.138, 22.544], [0.549, 4.982, 16.576], [3.267, 6.582, 24.069], [2.693, 4.187, 21.35], [2.494, 3.493, 17.847], [9.415, 0.632, 18.217], [8.302, 9.308, 22.968], [9.646, 0.842, 22.412], [8.313, 2.38, 15.068], [8.658, 2.438, 24.646], [8.8, 7.521, 20.914], [1.594, 5.677, 22.034], [4.214, 1.328, 23.093], [10.312, 1.41, 15.187], [-0.027, 9.403, 17.927], [7.935, 0.967, 23.527], [0.878, 10.299, 14.968], [9.96, 9.354, 21.711], [8.06, 4.094, 23.742], [7.372, 4.312, 20.474], [3.281, 10.015, 20.628], [6.028, 1.98, 19.908], [2.217, 7.71, 22.824], [1.212, 9.641, 22.573], [4.341, 3.119, 18.793], [0.188, 3.943, 18.328], [4.522, 0.121, 12.264], [2.328, 0.34, 17.606], [8.59, 6.136, 11.378], [9.466, 2.408, 19.516], [6.568, 0.47, 11.719], [7.243, 10.189, 13.607], [6.698, 0.738, 15.899], [8.791, 3.95, 17.602], [3.815, 8.003, 14.291], [6.41, 4.916, 12.175], [3.424, 9.266, 15.963], [5.822, 8.99, 16.24], [2.748, 5.53, 14.903], [2.262, 6.088, 16.94], [7.894, 5.651, 16.641], [0.713, 4.667, 13.943], [1.046, 1.968, 10.759], [3.049, 1.757, 13.205]]}, "run_times": ["melt and quench of 2 cells with the learned potential PET-MAD, 64 runs (162 atoms): 3,067 to 6,773 s each on 4 vCPUs (AMD EPYC, Intel Xeon).", "r²SCAN relaxation, 128 runs (162 atoms): 112 to 903 s each on 16 vCPUs (AMD EPYC, Intel Xeon).", "HSE06 single point, 4 runs (162 atoms): 463 to 796 s each on 16 vCPUs (AMD EPYC)."]}